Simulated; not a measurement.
{"molecule": "GeCl2(OMe)", "what": "The cross section and rate for the ionisation of dichloro(methoxo)germanium by electrons, with its polarisability, in the gas", "formula": "CH3Cl2GeO", "ligands": {"OMe": "methoxo"}, "about": "Each species is calculated as one molecule in vacuum, in its lowest form found. Molecules are chosen to fill series, and some have never been made.", "series": ["The ions of MCl2(OMe), in the gas", "The ions of Ge(OMe)X2, in the gas", "The ions of GeCl2X, in the gas", "The ions of GeClₙ(OMe), in the gas", "The ions of GeCl₃₋ₙ(OMe)ₙ, in the gas"], "method": {"structure": "The lowest form found of the neutral, a doublet, from starts that the learned potential OrbMol-v2 proposed. It was relaxed in ωB97X-D3(BJ), in PySCF.", "cross_section": "The binary-encounter-Bethe (BEB) model of Kim and Rudd (Phys. Rev. A 50, 3954), a formula with no fitted constant, on the binding and kinetic energies of Hartree–Fock orbitals from PySCF 2.15.1. Those are in def2-TZVP. The level with the largest share (93%) of the orbital that ωB97X-D3(BJ)'s ion lacks is moved to ωB97M-V's vertical ionisation energy, as is any that lies above that, and the others keep Hartree–Fock's energies, which are often too deep. The rates depend strongly on those levels, so they're rougher than the peak. It's the total over all the ions that a collision gives, but leaves out excitation followed by autoionisation. Orbitals of like energies are listed together. Atoms beyond Ne have that basis uncontracted, and SBKJC core potentials, after Huo and Kim (Chem. Phys. Lett. 319, 576). Ionisation from those cores is left out.", "on_G₀W₀'s_levels": "The same sum, on ωB97X-D3(BJ)'s orbitals in that basis, with their binding energies from PySCF's G₀W₀ (density-fitted, by analytic continuation), and with no level moved. Each estimates a band of the photoelectron spectrum, without spin–orbit coupling, though beyond about 20 eV a real band often breaks up into satellites. Levels that DFT puts deeper than 40 eV only keep DFT's energies, and are marked so. A level's make-up is Löwdin's, in the free atoms' orbitals. Each spin has levels of its own, which only roughly stand for the ion's multiplets.", "dipole_and_polarisability": "ωB97M-V without its VV10 term, in PySCF, with all electrons in x2c-TZVPPall and diffuse functions. The polarisability is the electronic part alone, from the dipole in small static fields."}, "checks_against_measurements": ["On 13 measured peak cross sections of main-group molecules (etchants, CO2 and halides of Si, Ga, Ge and Sn), BEB on Hartree–Fock's levels is off by a mean of 1.54 Å² (20.6%), and it misses the limits that were set beforehand (20% in values, 50% in their differences, and 85% of those with the right sign). Its mean signed error is -9.8%, and its largest is 3.71 Å². Its differences between related molecules are 38% off, and 10 of the 11 that are clearly not zero have the right sign. On those 13, BEB on G₀W₀'s levels is off by 22.7%, and misses the limits too. On 7 more (alcohols, oxides of nitrogen and C2H2), which are too few to judge, the two are off by 12.5% and 20.6%, or 16.1% and 19.5% with a rough value for SiMe4.", "The rates, and the cross sections away from the peak, aren't checked.", "On 240 measured photoelectron bands up to 20 eV, of 50 small closed-shell molecules with no metal (matched in order), G₀W₀ is off by a mean of 0.24 eV (1.6%) and at most 1.0 eV, which passes the limit of 3% that was set beforehand. On 58 measured first bands of closed shells, many with heavy atoms, G₀W₀ is off by a mean of 0.15 eV (1.3%) and at most 0.5 eV, which passes the limit of 3% that was set beforehand. Radicals' aren't checked.", "On 16 measured polarisabilities (of hydrides, halides, three metallocenes and OsO4), ωB97M-V is off by a mean of 0.31 Å³ (3.6%), which passes the limit of 6% that was set beforehand, as do its trends. It had no case like this one, so this counts as unchecked."], "vertical_ionisation_energy_eV": {"ωB97M-V": 9.2, "PBE0-D3(BJ)": 9.14, "r²SCAN-D4": 9.08, "B2GP-PLYP-D3(BJ)": 9.09, "CCSD(T)": 9.11}, "Hartree–Fock_orbitals_[binding_eV,kinetic_eV,electrons]": [[10.3, 26.1, 1, "moved to the ionisation energy"], [12.6, 33.5, 2], [12.7, 24.8, 2], [12.9, 40.6, 2], [13.0, 25.3, 1], [13.3, 27.6, 1], [13.3, 31.1, 1], [13.6, 26.2, 1], [13.7, 39.4, 1], [14.1, 24.0, 1], [14.2, 26.6, 1], [14.8, 24.0, 1], [16.2, 32.1, 1], [16.8, 40.0, 1], [17.3, 33.9, 3], [17.6, 36.1, 1], [19.3, 31.6, 1], [20.2, 28.9, 1], [25.5, 40.8, 2], [29.5, 14.7, 2], [30.2, 13.9, 2], [36.9, 68.6, 2], [307.2, 436.0, 2], [560.0, 794.5, 2]], "BEB_cross_section_Å²": {"10 eV": 0.073, "12 eV": 0.259, "15 eV": 1.36, "20 eV": 4.23, "30 eV": 8.48, "50 eV": 12.1, "70 eV": 12.9, "100 eV": 12.6, "200 eV": 9.96, "500 eV": 5.82, "1000 eV": 3.52}, "its_peak": {"eV": 75, "Å²": 12.9}, "BEB_rate_coefficient_for_Maxwellian_electrons_m³_per_s": {"kT = 2 eV": {"value": 2.2e-16, "with_the_methods'_highest_and_lowest_ionisation_energies": [2.2e-16, 2.3e-16]}, "kT = 3 eV": {"value": 2e-15, "with_the_methods'_highest_and_lowest_ionisation_energies": [2e-15, 2.1e-15]}, "kT = 5 eV": {"value": 1.5e-14, "with_the_methods'_highest_and_lowest_ionisation_energies": [1.5e-14, 1.5e-14]}, "kT = 10 eV": {"value": 8.4e-14, "with_the_methods'_highest_and_lowest_ionisation_energies": [8.4e-14, 8.4e-14]}}, "on_G₀W₀'s_levels": {"G₀W₀_levels_[binding_eV,kinetic_eV,electrons,make-up]": [[9.4, 29.3, 1, "32% Cl 3p, 25% Ge 4p"], [11.3, 50.2, 1, "61% O 2p"], [11.6, 50.4, 1, "59% O 2p"], [11.9, 24.9, 3, "96% Cl 3p"], [11.9, 43.2, 1, "43% O 2p, 38% Cl 3p"], [12.1, 27.5, 1, "89% Cl 3p"], [12.3, 33.8, 1, "63% Cl 3p, 23% O 2p"], [12.4, 27.4, 1, "78% Cl 3p"], [12.6, 32.8, 1, "59% Cl 3p"], [12.8, 23.2, 1, "73% Cl 3p"], [13.1, 23.0, 1, "61% Cl 3p"], [13.5, 24.1, 1, "72% Cl 3p"], [13.9, 24.5, 1, "74% Cl 3p"], [15.2, 37.1, 1, "30% O 2p, 30% Cl 3p"], [15.6, 41.7, 1, "40% O 2p"], [16.1, 31.8, 4, "42% C 2p, 22% O 2p"], [17.9, 30.4, 1, "25% O 2p, 22% Ge 4s"], [18.3, 28.3, 1, "28% Ge 4s, 21% O 2p"], [22.9, 42.1, 2, "37% C 2s, 30% H 1s"], [25.0, 14.8, 2, "87% Cl 3s"], [25.6, 14.1, 2, "80% Cl 3s"], [31.3, 68.4, 2, "66% O 2s"], [281.2, 435.6, 2, "99% C 1s", "DFT's"], [523.6, 793.9, 2, "100% O 1s", "DFT's"]], "BEB_cross_section_Å²": {"10 eV": 0.0449, "12 eV": 0.267, "15 eV": 1.97, "20 eV": 5.36, "30 eV": 10.1, "50 eV": 13.9, "70 eV": 14.6, "100 eV": 14.1, "200 eV": 11.1, "500 eV": 6.41, "1000 eV": 3.86}, "its_peak": {"eV": 72, "Å²": 14.6}, "BEB_rate_coefficient_for_Maxwellian_electrons_m³_per_s": {"kT = 2 eV": 2.9e-16, "kT = 3 eV": 2.6e-15, "kT = 5 eV": 1.9e-14, "kT = 10 eV": 1e-13}, "agreement": "Its first level, at 9.43 eV, is 3% above ωB97M-V's vertical ionisation energy. Its peak is 13% above that on Hartree–Fock's levels, and its rate at kT = 3 eV is 30% above theirs."}, "in_ωB97M-V": {"dipole_moment_D": 2.35, "mean_polarisability_Å³": 11.7}, "atoms_in_ωB97X-D3(BJ)_Å": "Ge 0.000 0.000 0.000; Cl -0.579 -0.355 2.030; Cl 2.155 0.110 -0.115; C -0.198 2.327 -1.514; O -0.658 1.590 -0.384; H -0.582 3.343 -1.410; H 0.895 2.361 -1.553; H -0.581 1.898 -2.445", "run_times": ["ωB97X-D3(BJ) relaxations of a neutral species, with its vibrations, and its single points in four functionals and with spin–orbit coupling, and its ions at that structure, its Hartree–Fock orbitals and its dipole in small fields, in PySCF (8 atoms): 681 s on 4 vCPUs (AMD EPYC).", "ωB97X-D3(BJ) single points of a neutral and its cation, with the neutral's Hartree–Fock orbitals and G0W0 levels, in PySCF (8 atoms): 148 s on 4 vCPUs (Intel Xeon)."]}